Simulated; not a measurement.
{"formula": "HfTaCu", "space_group": "P4/nmm", "property": "orbital make-up of the electronic states", "method": {"name": "r²SCAN, with Löwdin's projections of the states", "program": "our DFT code", "known_error": "In our tests on 61 crystals, our DFT code and VASP agreed within 0.05 eV on a centre and 1 point on a share nine times in ten, but another choice of orbitals often changes a share by 10 to 60% of itself, and typically moves a centre by 0.1 eV, or by 0.3 for an early metal's d and 0.7 for a metal's p."}, "notes": ["Our DFT code projects the states on free atoms' orbitals, made orthogonal by Löwdin's method, and our own script averages over energy, so counts and shares are approximate.", "A shell's centre is the mean energy of the middle 80% of its filled states, over all its element's atoms, and its marks are the means around their 10% and 90% points. Its count includes its share of the bonds, so a formally empty shell has one too.", "Energies are from the Fermi level, and states are counted down to −12 eV, or −17 for Hf 5d and Ta 5d. A shell may have gaps between its marks, so its centre is a mean and needn't be a level. Weight in a distant band can pull a mark far out, and the centre too.", "Densities of states are of both spins, and are converged to about 5%, except beside narrow peaks and in dips. Those at the Fermi level are averaged over about 0.1 eV, so beside a steep edge they take in its tail.", "The rest of the states lies in shells that aren't named, such as most elements' outer s, or in no orbital, as between the atoms. Most metals' empty p shells aren't projected on, so their neighbours' counts and shares take in part of that weight.", "These states are calculated without spin–orbit coupling, which would split Hf 5d and Ta 5d."], "values": {"filled_shells": {"Hf 5d": {"electrons_per_atom": 3.2, "centre_eV": -2.08, "lower_mark_eV": -4.5, "upper_mark_eV": -0.3}, "Ta 5d": {"electrons_per_atom": 4.1, "centre_eV": -1.68, "lower_mark_eV": -3.7, "upper_mark_eV": -0.4}, "Cu 3d": {"electrons_per_atom": 9.7, "centre_eV": -3.42, "lower_mark_eV": -4.3, "upper_mark_eV": -2.5}}, "states_at_the_fermi_level_per_eV_per_atom": 0.78, "mean_states_per_eV_per_atom_in_ranges_from_the_fermi_level": {"−1.5 to 0 eV": 0.91, "−0.3 to 0 eV": 0.89, "0 to 0.3 eV": 0.74, "0 to 1.5 eV": 0.44}, "shares_at_the_fermi_level_percent": {"Ta 5d": 41, "Hf 5d": 36, "Cu 3d": 3, "the rest": 20}, "states_at_the_fermi_level_per_eV_per_atom_of_its_element": {"Hf 5d": 0.85, "Ta 5d": 0.96, "Cu 3d": 0.071}}, "structure": {"origin_choice": 2, "cell": {"a": 3.325, "c": 9.305}, "sites": [["Hf", "2c", 0.25, 0.25, 0.2262], ["Ta", "2c", 0.25, 0.25, 0.5817], ["Cu", "2c", 0.25, 0.25, 0.9324]], "relaxed_in": "r²SCAN", "starting_structure": "a calculated one from the Alexandria database"}, "ground_state": {"method": "r²SCAN", "program": "our DFT code", "energy_above_hull_meV_per_atom": 52, "magnetic_order": "none"}, "notes_on_the_results": {"notes": ["Within 1.5 eV of the Fermi level the density of states, per eV and atom and averaged over about 0.1 eV, is highest (1.41) at −1.05 eV. It stays above half of that from −1.28 to +0.38 eV. Within 1.5 eV of the Fermi level it is lowest (0.16) at +1.25 eV."]}, "run_times": {"this_property": ["Our DFT code, r²SCAN single point with density of states (6 atoms, 484 k-points, 2,800-point k-mesh for the density of states): 33 s on 4 vCPUs (AMD EPYC)."]}}